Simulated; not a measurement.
{"formula": "Gd2Ti2O7", "space_group": "Fd-3m", "property": "core-level shift in X-ray photoemission", "of": {"line": "O 1s", "reference": "IrO₂, in space group 136"}, "method": {"name": "r²SCAN without spin–orbit coupling, with a core electron taken out of one atom in a supercell of 88 atoms, and the valence electrons relaxed (ΔSCF). Our own script subtracts the reference crystal's result", "program": "VASP 6.6.1, with our DFT code and pydefect 0.10.1 for a charged supercell's images", "known_error": "Our only tests on magnets were ten lines of Fe, Co, Ni, NiO, Co₃Sn₂S₂, CuBi₂O₄ and VN (to which r²SCAN gives moments), of which divalent Cu's lay 1.5 eV below the measured one, and the others from 0.7 below to 0.4 above, while in ionic oxides without moments most lines were about 1 eV too high."}, "notes": ["The spins were started in the crystal's antiferromagnetic order. The reference, IrO₂, is calculated with no moments allowed, so any shift includes what the moments themselves do.", "Counted from the valence band's top, as the known error's measurements of such crystals are too, a shift tells as much of that top as of the atom's charge. Counted from the Fermi level, as most spectra are, the line would lie higher by up to that top's real distance from the conduction band. The top is r²SCAN's, whose error differs between kinds of state, so a small shift between two crystals with unlike tops may be the functional's.", "The f states of Gd are treated as ordinary bands, without spin–orbit coupling or a correction for their correlation. If they lie at the valence band's top, the energy, which is counted from there, is less sure than usual.", "The sites of O are numbered as the structure lists them, and a value without a site is the mean over its atoms.", "A positive shift is a higher binding energy than the reference's. The initial-state part is from the level's depth in the ground state, and the screening part is positive where the hole is screened less well than in the reference. Satellites, vibrations and surfaces are left out.", "The level's depth is from the crystal's own cell, and the screening part from two runs of the supercell with the same settings, with the hole and without. There the hole's atom is a species of its own, and the others may have softer PAW files.", "The reference was calculated at its measured structure.", "The remaining notes are on the crystal's structure and ground state.", "In a wide-gap oxide of Ti, V, Nb, Ta, Mo or W, the gap in r²SCAN is typically 0 to 15% below the measured edge of absorption, by our tests.", "r²SCAN can choose the wrong magnetic order, or give one to a crystal that really has none."], "caution": "The crystal's structure or ground state is in some doubt; see the notes after the results.", "structure": {"origin_choice": 2, "cell": {"a": 10.178}, "sites": [["Gd", "16c", 0, 0, 0], ["Ti", "16d", 0.5, 0.5, 0.5], ["O", "8a", 0.125, 0.125, 0.125], ["O", "48f", 0.4225, 0.125, 0.125]], "relaxed_in": "r²SCAN", "starting_structure": "a calculated one from the Materials Project"}, "values": {"binding_energy_from_the_valence_band_top_eV": 527.68, "binding_energy_shift_eV": -2.32, "initial_state_part_eV": -3.46, "screening_part_eV": 1.14, "binding_energy_from_the_valence_band_top_by_site_eV": {"O1": 528.32, "O2": 527.57}, "binding_energy_shift_by_site_eV": {"O1": -1.68, "O2": -2.43}, "initial_state_part_by_site_eV": {"O1": -3.18, "O2": -3.51}, "screening_part_by_site_eV": {"O1": 1.51, "O2": 1.08}, "counted_from": "the valence band's top", "reference_counted_from": "the Fermi level"}, "ground_state": {"method": "r²SCAN", "program": "our DFT code", "energy_above_hull_meV_per_atom": 0, "magnetic_order": "antiferromagnetic"}, "notes_on_the_results": {"notes": ["The hole leaves the supercell charged. The screening part includes a correction of +0.32 eV for its periodic images, with the electrons' permittivity of 6.2 that our DFT code gives in PBEsol.", "The remaining notes are on the crystal's structure and ground state.", "Learned potentials relaxed some other structures of this formula and put them higher, and DFT didn't calculate them, so one may still be lower."]}, "run_times": {"this_property": ["Our DFT code, PBEsol DFPT permittivity and Born charges with their ground state (22 atoms, 4×4×4 k-mesh, 6×6×6 k-mesh for the field's response in a reduced basis, spin-polarised): 4.3 min on 16 vCPUs (AMD EPYC).", "pydefect, image-charge correction: 1 s on 4 vCPUs (Intel Xeon).", "Its runs, timed or not, include those on its reference."]}}